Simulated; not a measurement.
{"formula": "PtAs2", "space_group": "Pa-3", "property": "sound and Debye temperature", "units": {"longitudinal speed of sound": "km/s", "transverse speed of sound": "km/s", "Debye temperature": "K"}, "notes": ["The starting structure is a measured one from the Crystallography Open Database, with 12 atoms in the primitive cell.", "A method without structure_from relaxed the crystal itself. Its time sums all of its runs on this crystal, with any search of magnetic orders. A method with structure_from starts from that ground state, whose runs its time leaves out, and so does one with relaxed_again_from, which then relaxes the crystal by its own method. Runs on elements and free atoms, which many crystals share, are mostly left out too. Machines differ, so like runs' times can differ severalfold. K-points are counted before symmetry."], "calculated": {"the local density approximation": [{"method": "LDA, from the elastic constants", "program": "our DFT code", "structure_from": "LDA", "calculation": "Christoffel's equation for sound", "values": {"longitudinal speed of sound": 5.18, "transverse speed of sound": 2.97, "Debye temperature": 376}, "vCPU_hours": 1.0, "longest_run": "Our DFT code, LDA relaxation in a fixed cell for the elastic constants (12 atoms, 12×12×12 k-mesh, 4 steps): 2.6 min on 16 vCPUs (Intel Xeon)"}], "GGAs": [{"method": "AM05, from the elastic constants", "program": "VASP 6.6.1", "structure_from": "AM05", "calculation": "Christoffel's equation for sound", "values": {"longitudinal speed of sound": 5.08, "transverse speed of sound": 2.93, "Debye temperature": 369}}, {"method": "BLYP, from the elastic constants", "program": "our DFT code", "structure_from": "BLYP", "calculation": "Christoffel's equation for sound", "values": {"longitudinal speed of sound": 4.58, "transverse speed of sound": 2.71, "Debye temperature": 328}, "vCPU_hours": 1.3, "longest_run": "Our DFT code, BLYP relaxation in a fixed cell for the elastic constants (12 atoms, 11×11×11 k-mesh, 4 steps): 2.6 min on 16 vCPUs (Intel Xeon)"}, {"method": "PBE, from the elastic constants", "program": "our DFT code", "structure_from": "PBE", "calculation": "Christoffel's equation for sound", "values": {"longitudinal speed of sound": 4.91, "transverse speed of sound": 2.86, "Debye temperature": 354}, "vCPU_hours": 1.1, "longest_run": "Our DFT code, PBE relaxation in a fixed cell for the elastic constants (12 atoms, 11×11×11 k-mesh, 4 steps): 2.1 min on 16 vCPUs (Intel Xeon)"}, {"method": "PBEsol, from the elastic constants", "program": "our DFT code", "structure_from": "PBEsol", "calculation": "Christoffel's equation for sound", "values": {"longitudinal speed of sound": 5.1, "transverse speed of sound": 2.93, "Debye temperature": 369}, "vCPU_hours": 1.5, "longest_run": "Our DFT code, PBEsol relaxation in a fixed cell for the elastic constants (12 atoms, 12×12×12 k-mesh, 4 steps): 3.3 min on 16 vCPUs (Intel Xeon)"}, {"method": "revPBE, from the elastic constants", "program": "our DFT code", "structure_from": "revPBE", "calculation": "Christoffel's equation for sound", "values": {"longitudinal speed of sound": 4.83, "transverse speed of sound": 2.82, "Debye temperature": 348}, "vCPU_hours": 1.4, "longest_run": "Our DFT code, revPBE relaxation in a fixed cell for the elastic constants (12 atoms, 11×11×11 k-mesh, 4 steps): 3.4 min on 16 vCPUs (Intel Xeon)"}, {"method": "RPBE, from the elastic constants", "program": "our DFT code", "structure_from": "RPBE", "calculation": "Christoffel's equation for sound", "values": {"longitudinal speed of sound": 4.8, "transverse speed of sound": 2.81, "Debye temperature": 346}, "vCPU_hours": 1.7, "longest_run": "Our DFT code, RPBE relaxation in a fixed cell for the elastic constants (12 atoms, 11×11×11 k-mesh, 4 steps): 3.6 min on 16 vCPUs (Intel Xeon)"}], "GGAs with dispersion forces": [{"method": "BEEF-vdW, from the elastic constants", "program": "VASP 6.6.1", "structure_from": "BEEF-vdW", "calculation": "Christoffel's equation for sound", "values": {"longitudinal speed of sound": 4.7, "transverse speed of sound": 2.76, "Debye temperature": 339}}, {"method": "optB86b-vdW, from the elastic constants", "program": "VASP 6.6.1", "structure_from": "optB86b-vdW", "calculation": "Christoffel's equation for sound", "values": {"longitudinal speed of sound": 4.98, "transverse speed of sound": 2.89, "Debye temperature": 360}}, {"method": "optB88-vdW, from the elastic constants", "program": "VASP 6.6.1", "structure_from": "optB88-vdW", "calculation": "Christoffel's equation for sound", "values": {"longitudinal speed of sound": 4.88, "transverse speed of sound": 2.84, "Debye temperature": 351}}, {"method": "PBE+D3, from the elastic constants", "program": "our DFT code", "structure_from": "PBE+D3", "calculation": "Christoffel's equation for sound", "values": {"longitudinal speed of sound": 5.05, "transverse speed of sound": 2.91, "Debye temperature": 365}, "vCPU_hours": 1.7, "longest_run": "Our DFT code, PBE+D3 relaxation in a fixed cell for the elastic constants (12 atoms, 12×12×12 k-mesh, 4 steps): 4.0 min on 16 vCPUs (Intel Xeon)"}, {"method": "rev-vdW-DF2, from the elastic constants", "program": "VASP 6.6.1", "structure_from": "rev-vdW-DF2", "calculation": "Christoffel's equation for sound", "values": {"longitudinal speed of sound": 4.95, "transverse speed of sound": 2.88, "Debye temperature": 358}}, {"method": "revPBE+D3, from the elastic constants", "program": "our DFT code", "structure_from": "revPBE+D3", "calculation": "Christoffel's equation for sound", "values": {"longitudinal speed of sound": 5.12, "transverse speed of sound": 2.94, "Debye temperature": 371}, "vCPU_hours": 1.7, "longest_run": "Our DFT code, revPBE+D3 relaxation in a fixed cell for the elastic constants (12 atoms, 12×12×12 k-mesh, 4 steps): 3.5 min on 16 vCPUs (Intel Xeon)"}, {"method": "rVV10, from the elastic constants", "program": "VASP 6.6.1", "structure_from": "rVV10", "calculation": "Christoffel's equation for sound", "values": {"longitudinal speed of sound": 4.75, "transverse speed of sound": 2.77, "Debye temperature": 338}}, {"method": "vdW-DF-cx, from the elastic constants", "program": "VASP 6.6.1", "structure_from": "vdW-DF-cx", "calculation": "Christoffel's equation for sound", "values": {"longitudinal speed of sound": 5.06, "transverse speed of sound": 2.92, "Debye temperature": 366}}, {"method": "vdW-DF2, from the elastic constants", "program": "VASP 6.6.1", "structure_from": "vdW-DF2", "calculation": "Christoffel's equation for sound", "values": {"longitudinal speed of sound": 4.35, "transverse speed of sound": 2.57, "Debye temperature": 306}}, {"method": "vdW-DF3-opt2, from the elastic constants", "program": "VASP 6.6.1", "structure_from": "vdW-DF3-opt2", "calculation": "Christoffel's equation for sound", "values": {"longitudinal speed of sound": 4.97, "transverse speed of sound": 2.88, "Debye temperature": 359}}], "meta-GGAs": [{"method": "LAK, from the elastic constants", "program": "VASP 6.6.1", "structure_from": "LAK", "calculation": "Christoffel's equation for sound", "values": {"longitudinal speed of sound": 4.99, "transverse speed of sound": 3.03, "Debye temperature": 372}}, {"method": "MS2, from the elastic constants", "program": "VASP 6.6.1", "structure_from": "MS2", "calculation": "Christoffel's equation for sound", "values": {"longitudinal speed of sound": 5.18, "transverse speed of sound": 3.04, "Debye temperature": 383}}, {"method": "OFR2, from the elastic constants", "program": "VASP 6.6.1", "structure_from": "OFR2", "calculation": "Christoffel's equation for sound", "values": {"longitudinal speed of sound": 5.1, "transverse speed of sound": 2.97, "Debye temperature": 373}}, {"method": "revTPSS, from the elastic constants", "program": "VASP 6.6.1", "structure_from": "revTPSS", "calculation": "Christoffel's equation for sound", "values": {"longitudinal speed of sound": 5.02, "transverse speed of sound": 2.9, "Debye temperature": 364}}, {"method": "r²SCAN+D3, from the elastic constants", "program": "our DFT code", "structure_from": "r²SCAN+D3", "calculation": "Christoffel's equation for sound", "values": {"longitudinal speed of sound": 5.26, "transverse speed of sound": 3.09, "Debye temperature": 388}, "vCPU_hours": 3.3, "longest_run": "Our DFT code, r²SCAN+D3 relaxation in a fixed cell for the elastic constants (12 atoms, 12×12×12 k-mesh, 4 steps): 8.3 min on 16 vCPUs (Intel Xeon)"}, {"method": "r²SCAN+D4, from the elastic constants", "program": "our DFT code", "structure_from": "r²SCAN+D4", "calculation": "Christoffel's equation for sound", "values": {"longitudinal speed of sound": 5.24, "transverse speed of sound": 3.08, "Debye temperature": 386}, "vCPU_hours": 2.3, "longest_run": "Our DFT code, r²SCAN+D4 relaxation in a fixed cell for the elastic constants (12 atoms, 12×12×12 k-mesh, 4 steps): 5.1 min on 16 vCPUs (Intel Xeon)"}, {"method": "r²SCAN+rVV10, from the elastic constants", "program": "our DFT code", "structure_from": "r²SCAN+rVV10", "calculation": "Christoffel's equation for sound", "values": {"longitudinal speed of sound": 5.25, "transverse speed of sound": 3.08, "Debye temperature": 387}, "vCPU_hours": 3.0, "longest_run": "Our DFT code, r²SCAN+rVV10 relaxation in a fixed cell for the elastic constants (12 atoms, 12×12×12 k-mesh, 4 steps): 5.6 min on 16 vCPUs (Intel Xeon)"}, {"method": "r²SCAN, from the elastic constants", "program": "our DFT code", "structure_from": "r²SCAN", "calculation": "Christoffel's equation for sound", "values": {"longitudinal speed of sound": 5.2, "transverse speed of sound": 3.07, "Debye temperature": 383}, "vCPU_hours": 2.1, "longest_run": "Our DFT code, r²SCAN relaxation in a fixed cell for the elastic constants (12 atoms, 11×11×11 k-mesh, 4 steps): 6.2 min on 16 vCPUs (Intel Xeon)"}, {"method": "r²SCAN, from the elastic constants", "program": "VASP 6.6.1", "structure_from": "r²SCAN", "calculation": "Christoffel's equation for sound", "values": {"longitudinal speed of sound": 5.21, "transverse speed of sound": 3.08, "Debye temperature": 384}}, {"method": "SCAN, from the elastic constants", "program": "VASP 6.6.1", "structure_from": "SCAN", "calculation": "Christoffel's equation for sound", "values": {"longitudinal speed of sound": 5.28, "transverse speed of sound": 3.11, "Debye temperature": 391}}], "hybrid functionals": [{"method": "B3LYP, from the polycrystal's moduli", "program": "our DFT code", "structure_from": "B3LYP", "calculation": "small strains in a hybrid", "caution": "Some of these results are doubtful; see the notes after them.", "values": {"Debye temperature": 374}, "vCPU_hours": 1.3, "longest_run": "Our DFT code, B3LYP relaxation in a fixed cell for the elastic constants (12 atoms, 32 k-points, 6 steps): 2.6 min on 16 vCPUs (AMD EPYC)", "notes_on_the_results": {"notes": ["Our DFT code strained the relaxed crystal in B3LYP. Its stresses aren't corrected for its coarse k-mesh, since r²SCAN's gap is so narrow that a strain may close it."]}}, {"method": "HSE06+D3, from the polycrystal's moduli", "program": "our DFT code", "structure_from": "HSE06+D3", "calculation": "small strains in HSE06", "notes": ["Our DFT code strained the relaxed crystal in HSE06+D3. Its stresses are corrected for a coarse k-mesh by runs of r²SCAN+rVV10."], "values": {"Debye temperature": 406}, "vCPU_hours": 2.1, "longest_run": "Our DFT code, HSE06+D3 relaxation in a fixed cell for the elastic constants (12 atoms, 32 k-points, 3 steps): 3.6 min on 16 vCPUs (Intel Xeon)"}, {"method": "HSE06, from the polycrystal's moduli", "program": "our DFT code", "structure_from": "HSE06", "calculation": "small strains in HSE06", "notes": ["Our DFT code strained the relaxed crystal in HSE06. Its stresses are corrected for a coarse k-mesh by runs of r²SCAN."], "values": {"Debye temperature": 394}, "vCPU_hours": 2.6, "longest_run": "Our DFT code, r²SCAN relaxation in a fixed cell for the elastic constants (12 atoms, 10×10×10 k-mesh, 4 steps): 2.6 min on 16 vCPUs (Intel Xeon)"}, {"method": "HSEsol, from the polycrystal's moduli", "program": "our DFT code", "structure_from": "HSEsol", "calculation": "small strains in a hybrid", "notes": ["Our DFT code strained the relaxed crystal in HSEsol. Its stresses are corrected for a coarse k-mesh by runs of r²SCAN."], "values": {"Debye temperature": 403}, "vCPU_hours": 1.4, "longest_run": "Our DFT code, HSEsol relaxation in a fixed cell for the elastic constants (12 atoms, 32 k-points, 2 steps): 2.4 min on 16 vCPUs (AMD EPYC)"}, {"method": "PBE0, from the polycrystal's moduli", "program": "our DFT code", "structure_from": "PBE0", "calculation": "small strains in a hybrid", "notes": ["Our DFT code strained the relaxed crystal in PBE0. Its stresses are corrected for a coarse k-mesh by runs of r²SCAN."], "values": {"Debye temperature": 398}, "vCPU_hours": 2.0, "longest_run": "Our DFT code, r²SCAN relaxation in a fixed cell for the elastic constants (12 atoms, 10×10×10 k-mesh, 4 steps): 1.8 min on 16 vCPUs (AMD EPYC)"}, {"method": "r²SCAN0, from the polycrystal's moduli", "program": "our DFT code", "structure_from": "r²SCAN0", "calculation": "small strains in a hybrid", "notes": ["Our DFT code strained the relaxed crystal in r²SCAN0. Its stresses are corrected for a coarse k-mesh by runs of r²SCAN."], "values": {"Debye temperature": 415}, "vCPU_hours": 3.2, "longest_run": "Our DFT code, r²SCAN0 relaxation in a fixed cell for the elastic constants (12 atoms, 32 k-points, 2 steps): 4.7 min on 16 vCPUs (AMD EPYC)"}, {"method": "r²SCANh, from the polycrystal's moduli", "program": "our DFT code", "structure_from": "r²SCANh", "calculation": "small strains in a hybrid", "notes": ["Our DFT code strained the relaxed crystal in r²SCANh. Its stresses are corrected for a coarse k-mesh by runs of r²SCAN."], "values": {"Debye temperature": 398}, "vCPU_hours": 2.0, "longest_run": "Our DFT code, r²SCAN relaxation in a fixed cell for the elastic constants (12 atoms, 10×10×10 k-mesh, 4 steps): 99 s on 16 vCPUs (AMD EPYC)"}]}}